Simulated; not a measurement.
{"formula": "K3Mg2SnCl9", "space_group": "P-3m1", "property": "effective masses", "method": {"name": "r²SCAN+rVV10 without spin–orbit coupling or phonons, as the bare bands' conductivity masses, averaged over each edge's carriers at 300 K", "program": "The DFT code and BoltzTraP2 26.3.1", "known_error": "In our tests against HSE06 with spin–orbit coupling, r²SCAN's mean masses were 8% off for the electrons of 12 semiconductors and 13% off for the holes of nine, which were mostly too light."}, "notes": ["A carrier's mass is the harmonic mean over directions.", "The distance to the next band is the least at one k-point, among the states within 0.1 eV of the edge.", "Spin–orbit coupling on its heavy atoms can change the masses markedly.", "The remaining notes are on the crystal's structure and ground state.", "The gap of a halide in r²SCAN+rVV10 is typically 25 to 35% too narrow, by our tests.", "With spin–orbit coupling a gap in r²SCAN+rVV10 is usually too narrow, so it needn't be nearer the real one than the gap without."], "values": {"electron_mass_mₑ": 0.47, "electron_masses_by_direction_mₑ": {"in the ab plane": 0.43, "along c": 0.55}, "electron_density_of_states_mass_mₑ": 0.45, "effective_density_of_conduction_states_at_300_K_per_cm3": 7.5e+18, "conduction_bottom_at": "A", "distance_to_the_next_conduction_band_eV": 0.25, "hole_mass_mₑ": 2.6, "hole_masses_by_direction_mₑ": {"in the ab plane": 1.8, "along c": 36}, "hole_density_of_states_mass_mₑ": 6.3, "effective_density_of_valence_states_at_300_K_per_cm3": 3.9e+20, "valence_top_at": "K", "distance_to_the_next_valence_band_eV": 1.23}, "structure": {"cell": {"a": 7.151, "c": 9.162}, "sites": [["K", "1a", 0, 0, 0], ["K", "2d", "1/3", "2/3", 0.2932], ["Mg", "2d", "1/3", "2/3", 0.8448], ["Sn", "1b", 0, 0, 0.5], ["Cl", "3e", 0.5, 0, 0], ["Cl", "6i", 0.1715, 0.8285, 0.691]], "relaxed_in": "r²SCAN+rVV10", "starting_structure": "a calculated one from the Alexandria database"}, "ground_state": {"method": "r²SCAN+rVV10", "program": "dft", "energy_above_hull_meV_per_atom": 65, "magnetic_order": "none"}, "run_times": {"this_property": ["r²SCAN+rVV10 single point with band energies, 5 runs (15 atoms, 36 k-points): from 11 s (bands at 24 k-points) to 45 s (bands at 320 k-points) on 16 vCPUs (Intel Xeon), summing to 2.7 min.", "r²SCAN+rVV10 single point with band energies (15 atoms, 36 k-points, bands at 8 k-points): 21 s on 4 vCPUs (Intel Xeon).", "BoltzTraP2, band interpolation and Boltzmann transport (15 atoms, 4 bands, 392 irreducible k-points): 11 s on 4 vCPUs (AMD EPYC).", "Together these used 46 vCPU-minutes."]}}